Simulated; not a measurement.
{"property": "hyperfine couplings of a paramagnetic defect, as ESR and ENDOR would see them", "host": "wurtzite AlN", "formula": "AlN", "defect": "Ca on a site of Al next to Zn on a site of Al", "symbol": "Ca_Al–Zn_Al", "charge": -1, "spin_S": "1/2", "method": "Every coupling is calculated by DFT, and not measured, in the plane-wave PAW program VASP 6.6.1 (a patched build), with the tensors as in Szász, Hornos, Marsman and Gali (Phys. Rev. B 88, 075202). Each is under its method's name: the screened hybrid HSE06; DD-PBE0, an unscreened hybrid with a share of 1/ε∞ = 0.236 of exact exchange (with ε∞ from r²SCAN in our DFT code); the meta-GGA r²SCAN; or the GGA PBEsol. With less exact exchange a trapped carrier tends to spread further. The cell has 160 sites, on r²SCAN's lattice from our DFT code, with the Γ point alone, a cutoff of 400 eV and the PAW files Al_GW, Ca_sv_GW, N and Zn_GW. The starting structure and the spin came from an earlier search over sites, shapes and spins, in r²SCAN and HSE06 in our DFT code. HSE06 relaxed it at that spin, aiming at forces under 0.05 eV/Å. Each method was then made self-consistent at that one structure and spin, from HSE06's orbitals. To show the one k-point's error, which is probably smaller in the hybrids, PBEsol was also run on a 2×2×2 Monkhorst–Pack mesh. The contact term includes VASP's perturbative term for the core's polarisation at N, which VASP finds with a GGA's potential in every method. It leaves out the frozen core's polarisation at Al, Ca and Zn. The calculation is scalar-relativistic, with no spin–orbit coupling, and so has no g shift and no orbital term. It has no vibrations either. Nuclear spins, moments and abundances are from EasySpin's table, after Stone (IAEA INDC(NDS)-0658 and 0650). For Zn the quadrupole moment is from Stone's later table (INDC(NDS)-0833).", "lab_check": "For nuclei other than transition-metal guests' own, the method passed its check against 73 measured couplings of 45 centres: HSE06's median error in a coupling's size was 7%, with 65 within 30%. DD-PBE0's was 7%, r²SCAN's 10% and PBEsol's 19%. HSE06's median error in 16 measured quadrupole couplings' sizes was 8%, and 58 of 71 centres had the point group of their source's model. Signs weren't checked, and many of the measured values were read from abstracts or from others' tables. Another 8 measured centres have no finished calculation.", "known_error": "In tests in HSE06 on a few centres, the largest coupling of the atom with the most spin changed by up to 7% in a cell twice as large (5 centres, in SiC, AlN, Si₃N₄ and HfO₂), by up to 3% with a higher cutoff and finer grids (9 centres), and by under 1% when relaxed further (10). In the first two of those tests, weaker couplings changed by up to 11% and 6%. All of those were at the Γ point. For five more centres in smaller cells of InGaZnO₄, In₂O₃ and ZnO, three of them at a mean-value point, the higher cutoff and finer grids changed none by over 4%. In narrower gaps the spin reaches further, and the errors are larger: for Se⁺ in Si, in PBEsol, 512 sites on a mesh changed the nearest Si's coupling by about 20%, and a weaker one by over a factor of two. Each PAW file was tested on a few small radicals or free ions, against all-electron X2C in PySCF in the same functional, with the coupling's operator by our own code. Each isotope below has VASP's error in a for the worst test with s-like spin, and for the worst with pure p or d spin, whose a comes from polarisation alone, where there was such a test. Those errors are percentages of the all-electron HSE06 value, and a positive one lies on the side away from zero. With p or d spin, much of r²SCAN's and PBEsol's difference from HSE06 in a is this error in the core's treatment, so b and the atoms' spins compare the functionals more fairly. The field gradients weren't tested in that way. Quadrupole couplings of B, Zn, Ga, Ge and In may be somewhat off. Searching 61 defects again, with three times the random moves, found a lower state at 7 of their 183 stable charges (4%).", "definitions": "Couplings are for H = S·A·I, with the state's whole spin S, and include the sign of the isotope's magnetic moment. The isotropic part a is the contact term. The axial part b is half of the dipolar principal value of largest size, so an axial tensor has a + 2b along its axis and a − b across it. At g = 2, 28.0 MHz splits a line by 1 mT. Vzz is the electric field gradient's principal value of largest size, and η is |Vxx − Vyy|/|Vzz|. In the methods other than HSE06, b and Vzz are from the principal values whose axes lie nearest to HSE06's. An atom's spin is the net spin, in electrons, of all the space that is nearer to it than to any other atom, so a vacancy's is shared among its neighbours. The parts by angular momentum are those within its PAW sphere, which misses much of a diffuse orbital and can take in some of a neighbour's. Places are in Å from the defect's middle. They and the axes are in the Cartesian frame of the primitive cell below. A small v is a vacancy.", "notes": ["The quadrupole coupling of Al may be somewhat too small, through its PAW file."], "structure_in_HSE06": {"in_words": "One Ca lies on a 4-fold site of Al, with 5 N at 2.18 to 2.89 Å. One Zn lies on a 4-fold site of Al, with 4 N at 1.99 to 2.03 Å. Those two atoms are 2.99 Å apart.", "atoms_as_element_x_y_z_spin": ["Ca 0.75 0.44 1.22 0.04", "Zn -0.75 -0.44 -1.22 0.01", "N -2.40 0.55 -1.75 0.03", "N -0.73 -2.36 -1.75 0.03", "N 0.94 0.54 -1.66 0.01", "N -1.11 -0.64 0.77 0.75", "N 2.62 -0.57 0.69 0.01", "N 0.82 2.56 0.69 0.01", "N 0.81 0.47 3.48 0.00"]}, "spin_on_all_atoms_by_element": {"HSE06": {"Al": 0.0, "Ca": 0.04, "N": 0.94, "Zn": 0.01}, "DD-PBE0": {"Al": 0.0, "Ca": 0.04, "N": 0.94, "Zn": 0.01}, "r²SCAN": {"Al": 0.0, "Ca": 0.04, "N": 0.94, "Zn": 0.02}, "PBEsol": {"Al": 0.02, "Ca": 0.04, "N": 0.91, "Zn": 0.03}, "PBEsol on the mesh": {"Al": 0.02, "Ca": 0.04, "N": 0.91, "Zn": 0.04}}, "isotopes": {"⁴³Ca": {"I": "7/2", "γ/2π_MHz/T": -2.869, "Q_barn": -0.0408, "natural_abundance_percent": 0.135, "tests_on_radicals": {"with s-like spin": {"all_electron_a_in_HSE06_MHz": -299, "VASP's_error_percent": {"HSE06": 2, "r²SCAN": 3, "PBEsol": 3}}, "VASP's_error_in_b_in_HSE06_percent": -3}}, "⁶⁷Zn": {"I": "5/2", "γ/2π_MHz/T": 2.669, "Q_barn": 0.122, "natural_abundance_percent": 4.1, "tests_on_radicals": {"with s-like spin": {"all_electron_a_in_HSE06_MHz": 577, "VASP's_error_percent": {"HSE06": -2, "r²SCAN": -1, "PBEsol": 0}}, "VASP's_error_in_b_in_HSE06_percent": 3}}, "¹⁴N": {"I": "1", "γ/2π_MHz/T": 3.078, "Q_barn": 0.02044, "natural_abundance_percent": 99.632, "tests_on_radicals": {"with s-like spin": {"all_electron_a_in_HSE06_MHz": 127, "VASP's_error_percent": {"HSE06": 2, "r²SCAN": 13, "PBEsol": 5}}, "with pure p spin": {"all_electron_a_in_HSE06_MHz": 26.2, "VASP's_error_percent": {"HSE06": 6, "r²SCAN": 67, "PBEsol": 22}}, "VASP's_error_in_b_in_HSE06_percent": 3}}, "²⁷Al": {"I": "5/2", "γ/2π_MHz/T": 11.103, "Q_barn": 0.1466, "natural_abundance_percent": 100.0, "tests_on_radicals": {"with s-like spin": {"all_electron_a_in_HSE06_MHz": 640, "VASP's_error_percent": {"HSE06": -1, "r²SCAN": -5, "PBEsol": 0}}, "with pure p spin": {"all_electron_a_in_HSE06_MHz": -118, "VASP's_error_percent": {"HSE06": 4, "r²SCAN": 11, "PBEsol": -4}}, "VASP's_error_in_b_in_HSE06_percent": 0}}}, "about_the_shells": "No symmetry was imposed on the runs. The approximate point group has those of the crystal's operations that keep the nearby atoms within 0.07 Å (0.2 Å in a flexible network, if its bonds match), and the main spins and their couplings within 15%, in HSE06 or on a mesh if one was run. Spins and tensors are averaged over it, since the supercell and its k-point often have less symmetry than the defect. Where they split like nuclei by more than that, the group found is too low. A shell is the nuclei of one element that lie about as far from the defect's middle and whose principal values match within about 5% of the largest, by symmetry or by chance. Its values are their mean, and its place, neighbours and axis are those of one of them. Only the defect's own atoms, those with the most spin and the most strongly coupled are given, and none that lies nearly as close to the defect's image in the next cell. The values are for one frozen structure, whose spin can be gathered on fewer atoms than ESR finds. A real centre that hops or tunnels between like distortions shows their average, and one on another of the host's sites may differ.", "approximate_point_group": "Cs", "shells": [{"nucleus": "⁴³Ca", "count": 1, "role": "the defect's own", "place_Å": "0.75 0.44 1.22", "from_the_nearest_atom_with_the_most_spin_Å": 2.19, "neighbours": "5 N at 2.18 to 2.89 Å", "spin_on_each_atom": {"HSE06": 0.043, "DD-PBE0": 0.043, "r²SCAN": 0.04, "PBEsol": 0.039, "PBEsol on the mesh": 0.038}, "spin_in_its_sphere_in_HSE06": {"s": 0.005, "p": 0.012, "d": 0.029}, "isotropic_a_MHz": {"HSE06": -17.0, "DD-PBE0": -16.5, "r²SCAN": -11.0, "PBEsol": -0.12, "PBEsol on the mesh": -2.39}, "axial_b_MHz": {"HSE06": -7.53, "DD-PBE0": -7.53, "r²SCAN": -7.23, "PBEsol": -6.96, "PBEsol on the mesh": -6.81}, "principal_values_in_HSE06_MHz": [-32.0, -9.49, -9.36], "axis_of_b_in_HSE06": "0.86 0.50 0.05", "quadrupole_coupling_eQVzz/h_MHz": {"HSE06": -2.58, "DD-PBE0": -2.57, "r²SCAN": -2.14, "PBEsol": -1.8, "PBEsol on the mesh": -1.77}, "η_in_HSE06": 0.83}, {"nucleus": "⁶⁷Zn", "count": 1, "role": "the defect's own", "place_Å": "-0.75 -0.44 -1.22", "from_the_nearest_atom_with_the_most_spin_Å": 2.03, "neighbours": "4 N at 1.99 to 2.03 Å", "spin_on_each_atom": {"HSE06": 0.013, "DD-PBE0": 0.013, "r²SCAN": 0.023, "PBEsol": 0.034, "PBEsol on the mesh": 0.035}, "spin_in_its_sphere_in_HSE06": {"s": -0.005, "p": -0.004, "d": 0.024}, "isotropic_a_MHz": {"HSE06": -20.7, "DD-PBE0": -20.6, "r²SCAN": -22.9, "PBEsol": -16.4, "PBEsol on the mesh": -16.6}, "axial_b_MHz": {"HSE06": 2.79, "DD-PBE0": 2.83, "r²SCAN": 3.45, "PBEsol": 3.58, "PBEsol on the mesh": 3.68}, "principal_values_in_HSE06_MHz": [-23.9, -22.9, -15.1], "axis_of_b_in_HSE06": "-0.53 -0.31 0.79", "quadrupole_coupling_eQVzz/h_MHz": {"HSE06": 13.7, "DD-PBE0": 13.7, "r²SCAN": 12.9, "PBEsol": 10.5, "PBEsol on the mesh": 10.8}, "η_in_HSE06": 0.3}, {"nucleus": "¹⁴N", "count": 1, "role": "the one with the most spin in HSE06", "place_Å": "-1.11 -0.64 0.77", "neighbours": "2 Al at 1.85 to 1.86 Å, 1 Zn at 2.03 Å and 1 Ca at 2.19 Å", "spin_on_each_atom": {"HSE06": 0.746, "DD-PBE0": 0.742, "r²SCAN": 0.677, "PBEsol": 0.547, "PBEsol on the mesh": 0.554}, "spin_in_its_sphere_in_HSE06": {"s": 0.018, "p": 0.489}, "isotropic_a_MHz": {"HSE06": 23.7, "DD-PBE0": 23.0, "r²SCAN": 42.7, "PBEsol": 16.4, "PBEsol on the mesh": 16.6}, "core's_part_of_a_in_HSE06_MHz": -35.2, "axial_b_MHz": {"HSE06": 35.3, "DD-PBE0": 35.2, "r²SCAN": 32.8, "PBEsol": 25.7, "PBEsol on the mesh": 26.0}, "principal_values_in_HSE06_MHz": [94.2, -12.0, -11.3], "axis_of_b_in_HSE06": "0.76 0.44 0.48", "quadrupole_coupling_eQVzz/h_MHz": {"HSE06": 5.18, "DD-PBE0": 5.16, "r²SCAN": 4.63, "PBEsol": 3.55, "PBEsol on the mesh": 3.64}, "η_in_HSE06": 0.01}, {"nucleus": "²⁷Al", "count": 2, "place_Å": "-0.77 -2.35 1.41", "from_the_nearest_atom_with_the_most_spin_Å": 1.86, "neighbours": "4 N at 1.86 to 1.89 Å", "spin_on_each_atom": {"HSE06": -0.002, "DD-PBE0": -0.002, "r²SCAN": -0.003, "PBEsol": 0.0, "PBEsol on the mesh": 0.0}, "spin_in_its_sphere_in_HSE06": {"s": -0.003, "p": -0.006, "d": 0.004}, "isotropic_a_MHz": {"HSE06": -28.2, "DD-PBE0": -28.0, "r²SCAN": -26.9, "PBEsol": -19.8, "PBEsol on the mesh": -19.9}, "axial_b_MHz": {"HSE06": 0.85, "DD-PBE0": 0.85, "r²SCAN": 0.56, "PBEsol": 0.61, "PBEsol on the mesh": 0.61}, "principal_values_in_HSE06_MHz": [-29.4, -28.7, -26.5], "axis_of_b_in_HSE06": "-0.30 0.88 -0.37", "quadrupole_coupling_eQVzz/h_MHz": {"HSE06": -4.13, "DD-PBE0": -4.13, "r²SCAN": -3.87, "PBEsol": -3.8, "PBEsol on the mesh": -3.77}, "η_in_HSE06": 0.71}, {"nucleus": "¹⁴N", "count": 2, "place_Å": "-3.88 -0.43 0.78", "from_the_nearest_atom_with_the_most_spin_Å": 2.79, "neighbours": "4 Al at 1.86 to 1.91 Å", "spin_on_each_atom": {"HSE06": 0.04, "DD-PBE0": 0.04, "r²SCAN": 0.041, "PBEsol": 0.043, "PBEsol on the mesh": 0.041}, "spin_in_its_sphere_in_HSE06": {"s": 0.002, "p": 0.03}, "isotropic_a_MHz": {"HSE06": 3.35, "DD-PBE0": 3.29, "r²SCAN": 3.75, "PBEsol": 1.79, "PBEsol on the mesh": 1.94}, "core's_part_of_a_in_HSE06_MHz": -2.21, "axial_b_MHz": {"HSE06": 2.38, "DD-PBE0": 2.39, "r²SCAN": 2.44, "PBEsol": 2.39, "PBEsol on the mesh": 2.28}, "principal_values_in_HSE06_MHz": [8.12, 0.97, 0.96], "axis_of_b_in_HSE06": "1.00 -0.08 -0.01", "quadrupole_coupling_eQVzz/h_MHz": {"HSE06": -0.19, "DD-PBE0": -0.19, "r²SCAN": -0.22, "PBEsol": -0.22, "PBEsol on the mesh": -0.25}, "η_in_HSE06": 0.93}, {"nucleus": "²⁷Al", "count": 2, "caution": "Some of these results are doubtful; see the notes after them.", "place_Å": "-2.31 -4.94 1.37", "from_the_nearest_atom_with_the_most_spin_Å": 4.5, "neighbours": "4 N at 1.87 to 1.90 Å", "spin_on_each_atom": {"HSE06": 0.003, "DD-PBE0": 0.004, "r²SCAN": 0.004, "PBEsol": 0.004, "PBEsol on the mesh": 0.004}, "spin_in_its_sphere_in_HSE06": {"p": 0.002, "d": 0.001}, "isotropic_a_MHz": {"HSE06": 2.4, "DD-PBE0": 2.5, "r²SCAN": 2.29, "PBEsol": 0.76, "PBEsol on the mesh": 2.77}, "axial_b_MHz": {"HSE06": 1.24, "DD-PBE0": 1.25, "r²SCAN": 1.26, "PBEsol": 1.29, "PBEsol on the mesh": 1.23}, "principal_values_in_HSE06_MHz": [4.89, 1.16, 1.15], "axis_of_b_in_HSE06": "0.00 0.95 -0.32", "quadrupole_coupling_eQVzz/h_MHz": {"HSE06": 2.46, "DD-PBE0": 2.46, "r²SCAN": 2.43, "PBEsol": 2.41, "PBEsol on the mesh": 2.44}, "η_in_HSE06": 0.78, "notes_on_the_results": {"caution": ["Between the one k-point and the mesh, PBEsol differs by over a third in this shell's largest hyperfine coupling, so every method is rough there."]}}, {"nucleus": "¹⁴N", "count": 2, "place_Å": "-0.73 -2.36 -1.75", "from_the_nearest_atom_with_the_most_spin_Å": 3.08, "neighbours": "3 Al at 1.84 to 1.86 Å and 1 Zn at 1.99 Å", "spin_on_each_atom": {"HSE06": 0.026, "DD-PBE0": 0.026, "r²SCAN": 0.036, "PBEsol": 0.046, "PBEsol on the mesh": 0.047}, "spin_in_its_sphere_in_HSE06": {"s": 0.001, "p": 0.019}, "isotropic_a_MHz": {"HSE06": 1.69, "DD-PBE0": 1.66, "r²SCAN": 2.64, "PBEsol": 1.71, "PBEsol on the mesh": 1.79}, "core's_part_of_a_in_HSE06_MHz": -1.38, "axial_b_MHz": {"HSE06": 1.54, "DD-PBE0": 1.56, "r²SCAN": 2.01, "PBEsol": 2.4, "PBEsol on the mesh": 2.43}, "principal_values_in_HSE06_MHz": [4.77, 0.18, 0.12], "axis_of_b_in_HSE06": "-0.05 0.78 0.63", "quadrupole_coupling_eQVzz/h_MHz": {"HSE06": 0.58, "DD-PBE0": 0.59, "r²SCAN": 0.71, "PBEsol": 0.84, "PBEsol on the mesh": 0.84}, "η_in_HSE06": 0.34}, {"nucleus": "²⁷Al", "count": 1, "place_Å": "-3.84 -2.22 1.37", "from_the_nearest_atom_with_the_most_spin_Å": 3.21, "neighbours": "4 N at 1.88 to 1.90 Å", "spin_on_each_atom": {"HSE06": -0.001, "DD-PBE0": -0.001, "r²SCAN": -0.001, "PBEsol": 0.0, "PBEsol on the mesh": 0.0}, "isotropic_a_MHz": {"HSE06": 0.98, "DD-PBE0": 1.01, "r²SCAN": 0.8, "PBEsol": 0.87, "PBEsol on the mesh": 0.35}, "axial_b_MHz": {"HSE06": 0.63, "DD-PBE0": 0.64, "r²SCAN": 0.61, "PBEsol": 0.53, "PBEsol on the mesh": 0.55}, "principal_values_in_HSE06_MHz": [2.25, 0.39, 0.3], "axis_of_b_in_HSE06": "0.82 0.47 -0.33", "quadrupole_coupling_eQVzz/h_MHz": {"HSE06": 2.12, "DD-PBE0": 2.12, "r²SCAN": 2.09, "PBEsol": 2.06, "PBEsol on the mesh": 2.06}, "η_in_HSE06": 0.24}], "agreement_between_methods": {"about": "Each is against HSE06. The overlap is 1 − Σ|s − s′|/Σ(|s| + |s′|) over all atoms, and is 1 where their spins are the same. The counts and the mean are over the shells above that have a principal value of 5 MHz or more in HSE06, and the mean is of the changes' sizes, in the principal value whose axis lies nearest to that of HSE06's largest. DD-PBE0 has nearly HSE06's share of exact exchange in this host, so their agreement is little test.", "DD-PBE0": {"overlap_of_the_atoms'_spins": 1.0, "shells_with_the_same_sign_of_a": "5 of 5", "same_strongest_shell": true, "mean_change_in_the_largest_principal_value_percent": 1}, "r²SCAN": {"overlap_of_the_atoms'_spins": 0.93, "shells_with_the_same_sign_of_a": "5 of 5", "same_strongest_shell": true, "mean_change_in_the_largest_principal_value_percent": 13}, "PBEsol": {"overlap_of_the_atoms'_spins": 0.8, "shells_with_the_same_sign_of_a": "5 of 5", "same_strongest_shell": true, "mean_change_in_the_largest_principal_value_percent": 29}}, "host_crystal": {"space_group": "P6_3mc", "primitive_cell_Å": ["3.1071 0.0000 0.0000", "-1.5536 2.6908 0.0000", "0.0000 0.0000 4.9789"], "supercell_matrix": [[-4, 0, 0], [1, -2, 2], [2, 5, 0]], "nearest_image_Å": 12.4}, "run_times": ["a rough start in PBEsol or PBEsol+U, an HSE06 relaxation, and the couplings in HSE06 and then in the three other methods, and in PBEsol on a mesh, in VASP (160 atoms): 3,452 s on 16 vCPUs (AMD EPYC)."]}